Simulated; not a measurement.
{"formula": "Ir2Zn3Al8", "space_group": "Cmmm", "property": "electric field gradients and quadrupole couplings", "method": {"name": "r²SCAN", "program": "dft", "known_error": "These runs use's own PAW data, which differ from the ground state's."}, "notes": ["The gradients are for atoms at rest. Vzz is the tensor's principal value of largest size. A coupling is the size of eQVzz/h, for the isotope's tabulated quadrupole moment Q (Stone, IAEA, INDC(NDS)-0833, 2021). A site's number counts its element's sites in the structure's order.", "Spin–orbit coupling is left out, which can move the gradients at and beside Ir. In our tests it moved some heavy elements' by next to nothing, and Bi's in Bi₂Se₃ by over half."], "caution": "Some of these results are doubtful; see the notes after them.", "values": {"sites": {"Ir": {"Vzz_1e21_V_per_m2": -10.4, "asymmetry": 0.76, "Vzz_axis": "along c", "isotope": "191Ir", "quadrupole_coupling_size_MHz": 205, "highest_NQR_line_MHz": 112}, "Zn1": {"Vzz_1e21_V_per_m2": -8.25, "asymmetry": 0.59, "isotope": "67Zn", "quadrupole_coupling_size_MHz": 24.3, "highest_NQR_line_MHz": 6.88}, "Zn2": {"Vzz_1e21_V_per_m2": -5.6, "asymmetry": 0.76, "isotope": "67Zn", "quadrupole_coupling_size_MHz": 16.5, "highest_NQR_line_MHz": 4.55}, "Al1": {"Vzz_1e21_V_per_m2": 4.79, "asymmetry": 0.5, "isotope": "27Al", "quadrupole_coupling_size_MHz": 17.0, "highest_NQR_line_MHz": 4.88}, "Al2": {"Vzz_1e21_V_per_m2": 2.24, "asymmetry": 0.8, "isotope": "27Al", "quadrupole_coupling_size_MHz": 7.96, "highest_NQR_line_MHz": 2.17}, "Al3": {"Vzz_1e21_V_per_m2": -2.07, "asymmetry": 0.96, "isotope": "27Al", "quadrupole_coupling_size_MHz": 7.34, "highest_NQR_line_MHz": 1.95}}}, "structure": {"cell": {"a": 8.295, "b": 12.044, "c": 4.296}, "sites": [["Ir", "4i", 0, 0.221, 0], ["Zn", "2a", 0, 0, 0], ["Zn", "4h", 0.2922, 0, 0.5], ["Al", "4j", 0, 0.1187, 0.5], ["Al", "4j", 0, 0.3385, 0.5], ["Al", "8p", 0.2204, 0.3665, 0]], "relaxed_in": "r²SCAN", "starting_structure": "a calculated one from the Alexandria database"}, "ground_state": {"method": "r²SCAN", "program": "dft", "energy_above_hull_meV_per_atom": 61, "magnetic_order": "none"}, "notes_on_the_results": {"notes": ["By Löwdin's projections in the DFT code, Ir's d orbitals hold 8.31 electrons, and dxy + dx²−y² − (dxz + dyz)/2 − dz² is −0.01, with z along the axis of Vzz. These counts move charge from anions to cations, so they compare only between sites with like neighbours, and to about 0.03 electron. A positive imbalance makes Vzz more positive, but uneven p orbitals, which aren't counted, often outweigh it.", "The gradient at Ir is less sure than the known error says.", "At Zn1, Zn2, Al1, Al2 and Al3, a coarser mesh of k-points may change the gradient by up to a quarter, or by 0.04 × 10²¹ V/m² where it is small.", "Where the asymmetry is near 1, Vzz's sign and axis say little."]}, "run_times": {"this_property": ["r²SCAN single point with electric field gradients (13 atoms, 864 k-points): 43 s on 4 vCPUs (Intel Xeon).", "r²SCAN single point with electric field gradients on a coarser k-mesh as a check (13 atoms, 384 k-points): 18 s on 4 vCPUs (Intel Xeon).", "r²SCAN single point (13 atoms, 384 k-points): 11 s on 16 vCPUs (Intel Xeon).", "Together these used 7.0 vCPU-minutes."]}}